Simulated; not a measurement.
{"formula": "La2Pu2O7", "space_group": "Fd-3m", "property": "magnetic ground state among collinear orders", "method": {"name": "r²SCAN", "program": "dft", "known_error": "On compounds of Ce, Yb and the actinides in our tests, it told rightly whether a magnet has a net moment or is an antiferromagnet in 29 of 41, and gave moments to 30 of 43 that have no magnetic order."}, "notes": ["The moments are spins alone, and a site's is that within a sphere whose radius is about 0.4 of its atom's shortest bond.", "A label such as O2 counts that element's sites, in the structure's order.", "The values with spin–orbit coupling rest on a further run, with no atom moved and the spins started along c. All the others leave it out. A small change in an actinide's spin doesn't show that the coupling matters little.", "A partly filled 5f shell has several states in r²SCAN, and a calculation can end in one that is up to 0.1 eV per atom above the lowest, with another gap and another ranking of the magnetic orders.", "The moments on plutonium are the spins alone, without the orbital moment, which opposes the spin and is usually as large or larger. The real moments on plutonium, and their order, may be quite different, or they may vanish.", "r²SCAN puts the filled 5f levels of plutonium too high and the empty ones too low, so the real gap may be much wider than r²SCAN's, as it was by 1.5 to 2 eV in our tests of three dioxides.", "With spin–orbit coupling a gap in r²SCAN is usually too narrow, so it needn't be nearer the real one than the gap without."], "caution": "Some of these results are doubtful; see the notes after them.", "structure": {"origin_choice": 2, "cell": {"a": 11.136}, "sites": [["La", "16c", 0, 0, 0], ["Pu", "16d", 0.5, 0.5, 0.5], ["O", "8a", 0.125, 0.125, 0.125], ["O", "48f", 0.407, 0.125, 0.125]], "relaxed_in": "r²SCAN", "starting_structure": "a calculated one from the Alexandria database"}, "values": {"magnetic_order": "ferromagnetic", "kind_of_order_is_decided_in_this_method": false, "net_moment_μB_per_formula_unit": 8.0, "magnetisation_T": 0.54, "site_moments_μB": {"Pu": 3.57, "O2": -0.04}, "with_spin_orbit": {"sizes_of_spin_moments_μB": {"Pu": 3.39}, "net_spin_moment_μB_per_formula_unit": 7.69}, "without_it_on_the_same_k_points": {"sizes_of_spin_moments_μB": {"Pu": 3.57}, "net_spin_moment_μB_per_formula_unit": 8.0}, "list_of_orders_from_another_structure_or_filling": [{"order": "spins opposed in half of the Pu–Pu pairs at 3.93 Å and half at 6.81 Å", "energy_meV_per_magnetic_atom": -24}, {"order": "spins opposed in 1/3 of the Pu–Pu pairs at 3.93 Å and 2/3 at 6.81 Å", "energy_meV_per_magnetic_atom": -16.8}, {"order": "spins opposed in 2/3 of the Pu–Pu pairs at 3.93 Å and 2/3 at 6.81 Å", "energy_meV_per_magnetic_atom": -11.6}, {"order": "spins opposed in 2/3 of the Pu–Pu pairs at 3.93 Å and 1/3 at 6.81 Å", "energy_meV_per_magnetic_atom": -9.0}, {"order": "parallel spins", "energy_meV_per_magnetic_atom": 0}]}, "ground_state": {"method": "r²SCAN", "program": "dft", "energy_above_hull_meV_per_atom": 19}, "notes_on_the_results": {"notes": ["By their coarse meshes of k-points, the list's energies can be several meV off.", "The magnetic order is undecided, since the lowest states are too close to rank with confidence. One of them has a net moment of 4.0 μB per formula unit, and the values are for another.", "This is the lowest state found from five collinear starts. The list's distances and energies, per Pu, are from rougher runs with fewer k-points, on the structure to which parallel spins first relaxed. With the two compared states relaxed and with the full k-points, the best other state lies 0.5 meV per Pu higher. The gap depends on the order: in r²SCAN and on the same k-points, another state, with a net moment of 4.0 μB per formula unit, has a gap that is 0.21 eV wider.", "Parallel spins gain 31 meV per Pu by a distortion that changes the crystal's symmetry, to which an opposed order led, and the comparison allows for that. Much of that gain may come from another filling of the f orbitals, and not from the atoms' moves.", "A distortion to a lower symmetry shifts atoms by up to 0.02 Å, which is averaged out in the structure that is given. Before that averaging, 3/4 of Pu has 6 O (4 at 2.21 and 2 at 2.24 Å) and 1/4 has 6 O at 2.23 Å.", "The list is from before parallel spins gained 31 meV per Pu, so its differences hold much of that gain, and aren't couplings of the spins.", "A run with spin–orbit coupling can settle in several states, so it was started both afresh and from the saved density of a run without the coupling. The two ended 1 meV per Pu atom apart, which is too close to rank. The values with the coupling are those of the start from the density, and the fresh start had a gap of 0.49 eV. These starts can't rule out a still lower state. Each run that read the density was on the DFT code, and its time includes a repeat of the run that saved it."]}}